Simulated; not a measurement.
{"series": "recombinative desorption, as the site changes (reaction: H* + H* → H₂(g); crystal: InAs; face: (110); cover of the other sites: none)", "what_changes": "the site", "about": "These values are gathered from the members' own records, and the series may have further members that aren't given here. A pair of members is compared in the methods that have both. The methods disagree on it if two put it in opposite orders, each by more than any stated margin, and it's otherwise too close to tell if one is within that margin. Signs are counted likewise. A percentage is null where the mean size is within the margin. Agreement between methods doesn't show that they're right.", "quantities": [{"quantity": "the barrier from the lowest earlier minimum on the surface to the saddle, in eV", "methods_and_checks": ["Plane-wave PAW DFT on slabs in the DFT code, with no zero-point terms. A learned potential proposed the structures, r²SCAN+rVV10 converged them, and any other method is a single point on those. This sort of step missed our check against measurements. Against 6 measured barriers to the desorption of H₂ from Si, Ge and diamond, and of HCl and HBr from Ge, with zero-point terms added and the lowest of our mechanisms for each, r²SCAN+rVV10 was off by 0.33 eV on average (15% of their mean size), and too high in 4. On the same structures the error was 0.34 eV (15%) in HSE06-D3(BJ), 0.43 eV (19%) in rev-vdW-DF2, 0.49 eV (21%) in RPBE. Of 8 differences over 0.3 eV between those cases, r²SCAN+rVV10 had the right sign in 8, and was off by 0.63 eV (39%) on average. Most of the references rest on desorption peaks with an assumed prefactor, and are uncertain by about 15%. The largest misses, on diamond, are each for one mechanism. RPBE has no dispersion term, so can put a state that dispersion binds, as it does a large adsorbed molecule, far too high. The methods' agreement is therefore also counted without it."], "members": [{"member": "at two bonded surface atoms (In–H and As–H)", "r²SCAN+rVV10": 1.34, "HSE06-D3(BJ)": 1.43, "rev-vdW-DF2": 1.24, "RPBE": 1.24, "ωB97M-V": 1.66}, {"member": "at two top atoms that face each other across a trough (In–H and As–H)", "r²SCAN+rVV10": 0.61, "HSE06-D3(BJ)": 0.7, "rev-vdW-DF2": 0.5, "RPBE": 0.52, "ωB97M-V": 0.99}], "agreement": {"margin": 0.03, "all methods but RPBE": {"on_each_member's_sign": {"agree": 2, "disagree": 0}, "on_each_pair's_order": {"agree": 1, "disagree": 0}}, "all methods": {"on_each_member's_sign": {"agree": 2, "disagree": 0}, "on_each_pair's_order": {"agree": 1, "disagree": 0}}, "HSE06-D3(BJ) against r²SCAN+rVV10": {"on_each_member's_sign": {"agree": 2, "disagree": 0}, "on_each_pair's_order": {"agree": 1, "disagree": 0}, "mean_difference": 0.09, "mean_absolute_difference_as_percent_of_the_mean_size": 9.2, "mean_absolute_difference_in_changes_between_members_as_percent_of_their_mean_size": 0.0}, "rev-vdW-DF2 against r²SCAN+rVV10": {"on_each_member's_sign": {"agree": 2, "disagree": 0}, "on_each_pair's_order": {"agree": 1, "disagree": 0}, "mean_difference": -0.105, "mean_absolute_difference_as_percent_of_the_mean_size": 10.8, "mean_absolute_difference_in_changes_between_members_as_percent_of_their_mean_size": 1.4}, "ωB97M-V against r²SCAN+rVV10": {"on_each_member's_sign": {"agree": 2, "disagree": 0}, "on_each_pair's_order": {"agree": 1, "disagree": 0}, "mean_difference": 0.35, "mean_absolute_difference_as_percent_of_the_mean_size": 35.9, "mean_absolute_difference_in_changes_between_members_as_percent_of_their_mean_size": 8.2}, "RPBE against r²SCAN+rVV10": {"on_each_member's_sign": {"agree": 2, "disagree": 0}, "on_each_pair's_order": {"agree": 1, "disagree": 0}, "mean_difference": -0.095, "mean_absolute_difference_as_percent_of_the_mean_size": 9.7, "mean_absolute_difference_in_changes_between_members_as_percent_of_their_mean_size": 1.4}}}, {"quantity": "the largest rise on the whole way from the reactants to the products, any desorption included, in eV", "methods_and_checks": ["Plane-wave PAW DFT on slabs in the DFT code, with no zero-point terms. A learned potential proposed the structures, r²SCAN+rVV10 converged them, and any other method is a single point on those. This sort of step missed our check against measurements. Against 6 measured barriers to the desorption of H₂ from Si, Ge and diamond, and of HCl and HBr from Ge, with zero-point terms added and the lowest of our mechanisms for each, r²SCAN+rVV10 was off by 0.33 eV on average (15% of their mean size), and too high in 4. On the same structures the error was 0.34 eV (15%) in HSE06-D3(BJ), 0.43 eV (19%) in rev-vdW-DF2, 0.49 eV (21%) in RPBE. Of 8 differences over 0.3 eV between those cases, r²SCAN+rVV10 had the right sign in 8, and was off by 0.63 eV (39%) on average. Most of the references rest on desorption peaks with an assumed prefactor, and are uncertain by about 15%. The largest misses, on diamond, are each for one mechanism. RPBE has no dispersion term, so can put a state that dispersion binds, as it does a large adsorbed molecule, far too high. The methods' agreement is therefore also counted without it."], "members": [{"member": "at two bonded surface atoms (In–H and As–H)", "r²SCAN+rVV10": 1.34, "HSE06-D3(BJ)": 1.43, "rev-vdW-DF2": 1.24, "RPBE": 1.24, "ωB97M-V": 1.66}, {"member": "at two top atoms that face each other across a trough (In–H and As–H)", "r²SCAN+rVV10": 0.61, "HSE06-D3(BJ)": 0.7, "rev-vdW-DF2": 0.5, "RPBE": 0.52, "ωB97M-V": 0.99}], "agreement": {"margin": 0.03, "all methods but RPBE": {"on_each_member's_sign": {"agree": 2, "disagree": 0}, "on_each_pair's_order": {"agree": 1, "disagree": 0}}, "all methods": {"on_each_member's_sign": {"agree": 2, "disagree": 0}, "on_each_pair's_order": {"agree": 1, "disagree": 0}}, "HSE06-D3(BJ) against r²SCAN+rVV10": {"on_each_member's_sign": {"agree": 2, "disagree": 0}, "on_each_pair's_order": {"agree": 1, "disagree": 0}, "mean_difference": 0.09, "mean_absolute_difference_as_percent_of_the_mean_size": 9.2, "mean_absolute_difference_in_changes_between_members_as_percent_of_their_mean_size": 0.0}, "rev-vdW-DF2 against r²SCAN+rVV10": {"on_each_member's_sign": {"agree": 2, "disagree": 0}, "on_each_pair's_order": {"agree": 1, "disagree": 0}, "mean_difference": -0.105, "mean_absolute_difference_as_percent_of_the_mean_size": 10.8, "mean_absolute_difference_in_changes_between_members_as_percent_of_their_mean_size": 1.4}, "ωB97M-V against r²SCAN+rVV10": {"on_each_member's_sign": {"agree": 2, "disagree": 0}, "on_each_pair's_order": {"agree": 1, "disagree": 0}, "mean_difference": 0.35, "mean_absolute_difference_as_percent_of_the_mean_size": 35.9, "mean_absolute_difference_in_changes_between_members_as_percent_of_their_mean_size": 8.2}, "RPBE against r²SCAN+rVV10": {"on_each_member's_sign": {"agree": 2, "disagree": 0}, "on_each_pair's_order": {"agree": 1, "disagree": 0}, "mean_difference": -0.095, "mean_absolute_difference_as_percent_of_the_mean_size": 9.7, "mean_absolute_difference_in_changes_between_members_as_percent_of_their_mean_size": 1.4}}}, {"quantity": "the reaction energy, in eV", "methods_and_checks": ["Plane-wave PAW DFT on slabs in the DFT code, with no zero-point terms. A learned potential proposed the structures, r²SCAN+rVV10 converged them, and any other method is a single point on those. This sort of step missed our check against measurements. Against 6 measured barriers to the desorption of H₂ from Si, Ge and diamond, and of HCl and HBr from Ge, with zero-point terms added and the lowest of our mechanisms for each, r²SCAN+rVV10 was off by 0.33 eV on average (15% of their mean size), and too high in 4. On the same structures the error was 0.34 eV (15%) in HSE06-D3(BJ), 0.43 eV (19%) in rev-vdW-DF2, 0.49 eV (21%) in RPBE. Of 8 differences over 0.3 eV between those cases, r²SCAN+rVV10 had the right sign in 8, and was off by 0.63 eV (39%) on average. Most of the references rest on desorption peaks with an assumed prefactor, and are uncertain by about 15%. The largest misses, on diamond, are each for one mechanism. RPBE has no dispersion term, so can put a state that dispersion binds, as it does a large adsorbed molecule, far too high. The methods' agreement is therefore also counted without it."], "members": [{"member": "at two bonded surface atoms (In–H and As–H)", "r²SCAN+rVV10": -0.07, "HSE06-D3(BJ)": 0.0, "rev-vdW-DF2": -0.21, "RPBE": -0.37, "ωB97M-V": 0.05}, {"member": "at two top atoms that face each other across a trough (In–H and As–H)", "r²SCAN+rVV10": -0.4, "HSE06-D3(BJ)": -0.36, "rev-vdW-DF2": -0.5, "RPBE": -0.66, "ωB97M-V": -0.34}], "agreement": {"margin": 0.03, "all methods but RPBE": {"on_each_member's_sign": {"agree": 1, "disagree": 1}, "on_each_pair's_order": {"agree": 1, "disagree": 0}}, "all methods": {"on_each_member's_sign": {"agree": 1, "disagree": 1}, "on_each_pair's_order": {"agree": 1, "disagree": 0}}, "HSE06-D3(BJ) against r²SCAN+rVV10": {"on_each_member's_sign": {"agree": 1, "disagree": 0, "too_close_to_tell": 1}, "on_each_pair's_order": {"agree": 1, "disagree": 0}, "mean_difference": 0.055, "mean_absolute_difference_as_percent_of_the_mean_size": 23.4, "mean_absolute_difference_in_changes_between_members_as_percent_of_their_mean_size": 9.1}, "rev-vdW-DF2 against r²SCAN+rVV10": {"on_each_member's_sign": {"agree": 2, "disagree": 0}, "on_each_pair's_order": {"agree": 1, "disagree": 0}, "mean_difference": -0.12, "mean_absolute_difference_as_percent_of_the_mean_size": 51.1, "mean_absolute_difference_in_changes_between_members_as_percent_of_their_mean_size": 12.1}, "ωB97M-V against r²SCAN+rVV10": {"on_each_member's_sign": {"agree": 1, "disagree": 1}, "on_each_pair's_order": {"agree": 1, "disagree": 0}, "mean_difference": 0.09, "mean_absolute_difference_as_percent_of_the_mean_size": 38.3, "mean_absolute_difference_in_changes_between_members_as_percent_of_their_mean_size": 18.2}, "RPBE against r²SCAN+rVV10": {"on_each_member's_sign": {"agree": 2, "disagree": 0}, "on_each_pair's_order": {"agree": 1, "disagree": 0}, "mean_difference": -0.28, "mean_absolute_difference_as_percent_of_the_mean_size": 119.1, "mean_absolute_difference_in_changes_between_members_as_percent_of_their_mean_size": 12.1}}}]}